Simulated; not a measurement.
{"formula": "Na3CeU2Se6", "space_group": "C2/m", "property": "relaxed structure and formation energy", "method": {"name": "r²SCAN+rVV10", "program": "dft", "known_error": "On compounds of Pa to Cm in our tests, with or without rVV10, it missed over 50 measured formation enthalpies by 0.07 to 0.08 eV per atom and 147 volumes by 2.2% on average. Its competing phases and elements may have used any of our builds. Put on one zero, their energies agreed within 0.13 meV per atom in nine of ten, but about one magnetic run in fifty ended in another state."}, "notes": ["A learned potential took the relaxation's first steps, and DFT finished it. No distortion of lower symmetry was looked for, except any that an order of spins or orbitals brings, so the crystal may be unstable against one.", "The values with spin–orbit coupling rest on a further run, with no atom moved and the spins started along c. All the others leave it out. With Pa to Cm we haven't tested the coupling's effect on the formation energy against measurement, and it can differ much between functionals and between programs.", "The hull is built from a list of measured and predicted phases of these elements, in the same method. Most of those were relaxed by a learned potential and then loosely by DFT, which in a few left the potential's cell as it was.", "In our tests the cohesive energies of Th to Cm missed by up to 1 eV per atom.", "A label such as Na1 counts that element's sites, in the structure's order.", "The formation energy is relative to bcc Na, fcc Ce, α-U and trigonal Se.", "Our list of phases has no other structure of this formula, so none was compared.", "r²SCAN leaves the 4f electron of trivalent Ce at the Fermi level, which can make an insulator a metal. A partly filled 4f shell has several states in r²SCAN, and a calculation can end in one that is up to 0.1 eV per atom above the lowest.", "A partly filled 5f shell has several states in r²SCAN, and a calculation can end in one that is up to 0.1 eV per atom above the lowest, with another gap and another ranking of the magnetic orders.", "The moments on uranium are the spins alone, without the orbital moment, which opposes the spin and is usually as large or larger. The real moments on uranium, and their order, may be quite different, or they may vanish.", "Uranium has no stable isotope, so this crystal is radioactive.", "Its two gaps alone don't show whether spin–orbit coupling has inverted the bands.", "With spin–orbit coupling a gap in r²SCAN+rVV10 is usually too narrow, unless the bands are inverted, so it needn't be nearer the real one than the gap without.", "r²SCAN+rVV10 can choose the wrong magnetic order, or give one to a crystal that really has none.", "The moment on Ce is the spin alone, without the orbital moment, which opposes the spin and is usually larger."], "caution": "Some of these results are doubtful; see the notes after them.", "values": {"formation_energy_eV_per_atom": -1.691, "energy_above_hull_meV_per_atom": 0, "cohesive_energy_eV_per_atom": 4.69, "band_gap_eV": 0.21, "gap_is_direct": false, "least_direct_gap_eV": 0.22, "density_g_per_cm3": 5.96, "volume_Å3_per_atom": 26.93, "magnetic_order": "ferromagnetic", "kind_of_order_is_decided_in_this_method": false, "net_moment_μB_per_formula_unit": 7.0, "formation_energy_with_spin_orbit_eV_per_atom": -1.673, "band_gap_with_spin_orbit_eV": 0.09, "dimensions_of_bonding": 3, "is_polar": false, "nearest_neighbours_Å": {"U–Se": 2.95, "Ce–Se": 2.98, "Na–Se": 3.02}, "neighbours": {"Na1": "6 Se (2 at 3.02 and 4 at 3.05 Å) [NaSe₆ octahedron]", "Na2": "6 Se (2 at 3.02, 2 at 3.04 and 2 at 3.05 Å) [NaSe₆ octahedron]", "Ce": "6 Se at 2.98 Å [CeSe₆ octahedron]", "U": "6 Se at 2.95 Å [USe₆ octahedron]", "Se1": "2 U at 2.95 Å, 1 Ce at 2.98 Å and 3 Na (1 at 3.02 and 2 at 3.04 Å)", "Se2": "2 U at 2.95 Å, 1 Ce at 2.98 Å and 3 Na (1 at 3.02 and 2 at 3.05 Å)"}, "lowest_mixture_of_other_formulas": [{"formula": "NaUSe2", "space_group": "R-3m", "share_of_atoms": 0.667, "formation_energy_eV_per_atom": -1.559, "structure_is_from": "Alexandria"}, {"formula": "NaCeSe2", "space_group": "R-3m", "share_of_atoms": 0.333, "formation_energy_eV_per_atom": -1.948, "structure_is_from": "the Materials Project"}], "energy_above_that_mixture_meV_per_atom": -2}, "structure": {"cell": {"a": 7.368, "b": 12.763, "c": 7.298, "beta": 109.67}, "sites": [["Na", "2a", 0, 0, 0], ["Na", "4g", 0, 0.334, 0], ["Ce", "2d", 0, 0.5, 0.5], ["U", "4h", 0, 0.167, 0.5], ["Se", "4i", 0.2434, 0, 0.7404], ["Se", "8j", 0.2484, 0.3317, 0.7403]], "relaxed_in": "r²SCAN+rVV10", "before_relaxation": {"source": "a calculated one from the Alexandria database", "space_group": "C2/m", "cell": {"a": 7.239, "b": 12.54, "c": 7.462, "beta": 108.88}, "sites": [["Na", "2a", 0, 0, 0], ["Na", "4g", 0, 0.3346, 0], ["Ce", "2d", 0, 0.5, 0.5], ["U", "4h", 0, 0.1667, 0.5], ["Se", "4i", 0.2383, 0, 0.7359], ["Se", "8j", 0.2487, 0.3298, 0.7351]]}}, "notes_on_the_results": {"notes": ["Through its 6 Se, each Na shares edges with 6 Na, 2 Ce and 4 U, and corners with 2 Ce and 4 U. Through its 6 Se, Ce shares edges with 6 Na and 6 U, and corners with 6 Na. Through its 6 Se, U shares edges with 6 Na, 3 Ce and 3 U, and corners with 6 Na.", "The magnetic order is undecided, since an order that lay near or below parallel spins in rougher runs has no final run on this structure.", "The band gap is indirect, from the zone-boundary point k = (0.5, 0.5, 0) to the zone-boundary point k = (0.5, 0.5, −0.5). Both edges of the gap belong to the majority spin. The least direct gap within one spin lies at the zone-boundary point k = (0, 1, 0). r²SCAN puts the filled 5f levels of uranium too high and the empty ones too low, so the real gap may be much wider than r²SCAN's. Here k is in the reciprocal axes of the conventional cell."]}, "run_times": {"relaxation_and_ground_state": ["The learned potential PET-OMat, first guess at the structure, which DFT may not use (12 atoms): 8 s on 4 vCPUs (Intel Xeon).", "r²SCAN+rVV10 single point (12 atoms, 40 k-points, spin-polarised): 4.6 min on 4 vCPUs (Intel Xeon).", "r²SCAN+rVV10 single point, 20 runs (spin-polarised): from 78 s (12 atoms, 108 k-points, light settings) to 14 min (24 atoms, 60 k-points, light settings) on 16 vCPUs (Intel Xeon), summing to 1.8 h.", "r²SCAN+rVV10 relaxation, 2 runs (12 atoms, spin-polarised): 2.1 min (4×4×4 k-mesh, 4 steps) and 12 min (135 k-points, 6 steps) on 16 vCPUs.", "r²SCAN+rVV10 relaxation (24 atoms, 32 k-points, spin-polarised, 4 steps): 18 min on 32 vCPUs (Intel Xeon).", "r²SCAN+rVV10 single point, 11 runs: from 13 s (12 atoms, 108 k-points, light settings) to 5.0 min (24 atoms, 90 k-points, spin-polarised, light settings) on 16 vCPUs, summing to 24 min.", "r²SCAN+rVV10 single point, with its SCF unconverged, 2 runs (spin-polarised, light settings): 2.7 min (12 atoms, 108 k-points) and 12 min (24 atoms, 60 k-points) on 16 vCPUs.", "r²SCAN+rVV10 relaxation, with its SCF unconverged (24 atoms, 32 k-points, spin-polarised, 2 steps): 15 min on 16 vCPUs (Intel Xeon).", "r²SCAN+rVV10 single point with band energies, 3 runs (12 atoms, spin-polarised): from 31 s (48 k-points, bands at 14 k-points) to 82 s (5×5×5 k-mesh, bands at 89 k-points) on 16 vCPUs (Intel Xeon), summing to 3.2 min.", "r²SCAN+rVV10+SOC single point with band energies, 2 runs (12 atoms, 48 k-points): 78 s (with a search for the band edges over many further k-points) and 1.7 min (bands at 14 k-points) on 16 vCPUs (Intel Xeon).", "Together these used 58 vCPU-hours."]}}